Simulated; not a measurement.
{"formula": "TiAgIn", "space_group": "Cmcm", "property": "orbital make-up of the electronic states", "method": {"name": "r²SCAN, with Löwdin's projections of the states", "program": "our DFT code", "known_error": "In our tests on 61 crystals, our DFT code and VASP agreed within 0.05 eV on a centre and 1 point on a share nine times in ten, but another choice of orbitals often changes a share by 10 to 60% of itself, and typically moves a centre by 0.1 eV, or by 0.3 for an early metal's d and 0.7 for a metal's p."}, "notes": ["Our DFT code projects the states on free atoms' orbitals, made orthogonal by Löwdin's method, and our own script averages over energy, so counts and shares are approximate.", "A shell's centre is the mean energy of the middle 80% of its filled states, over all its element's atoms, and its marks are the means around their 10% and 90% points. Its count includes its share of the bonds, so a formally empty shell has one too.", "Energies are from the Fermi level, and states are counted down to −12 eV, or −17 for Ti 3d, In 5s and In 5p. A shell may have gaps between its marks, so its centre is a mean and needn't be a level. Weight in a distant band can pull a mark far out, and the centre too.", "Densities of states are of both spins, and are converged to about 5%, except beside narrow peaks and in dips. Those at the Fermi level are averaged over about 0.1 eV, so beside a steep edge they take in its tail.", "The rest of the states lies in shells that aren't named, such as most elements' outer s, or in no orbital, as between the atoms. Most metals' empty p shells aren't projected on, so their neighbours' counts and shares take in part of that weight.", "These states are calculated without spin–orbit coupling, which would split In 5p.", "The remaining notes are on the crystal's structure and ground state.", "r²SCAN can give a metal moments that are too large, or that the real one lacks, and can choose the wrong order."], "caution": "The crystal's structure or ground state is in some doubt; see the notes after the results.", "structure": {"cell": {"a": 3.049, "b": 15.444, "c": 4.77}, "sites": [["Ti", "4c", 0, 0.0512, 0.25], ["Ag", "4c", 0, 0.7183, 0.25], ["In", "4c", 0, 0.3855, 0.25]], "relaxed_in": "r²SCAN", "starting_structure": "a calculated one from the Alexandria database"}, "values": {"filled_shells": {"Ti 3d": {"electrons_per_atom": 2.9, "centre_eV": -1.53, "lower_mark_eV": -4.0, "upper_mark_eV": -0.4}, "Ag 4d": {"electrons_per_atom": 9.8, "centre_eV": -5.04, "lower_mark_eV": -6.0, "upper_mark_eV": -3.9}, "In 5s": {"electrons_per_atom": 1.2, "centre_eV": -6.29, "lower_mark_eV": -8.4, "upper_mark_eV": -2.5}, "In 5p": {"electrons_per_atom": 2.7, "centre_eV": -2.96, "lower_mark_eV": -6.4, "upper_mark_eV": -0.7}}, "states_at_the_fermi_level_per_eV_per_atom": 0.42, "mean_states_per_eV_per_atom_in_ranges_from_the_fermi_level": {"−1.5 to 0 eV": 0.59, "−0.3 to 0 eV": 0.4, "0 to 0.3 eV": 0.53, "0 to 1.5 eV": 0.74}, "shares_at_the_fermi_level_percent": {"Ti 3d": 57, "In 5p": 24, "Ag 4d": 4, "In 5s": 3, "the rest": 12}, "states_at_the_fermi_level_per_eV_per_atom_of_its_element": {"Ti 3d": 0.72, "Ag 4d": 0.044, "In 5s": 0.039, "In 5p": 0.3}}, "ground_state": {"method": "r²SCAN", "program": "our DFT code", "energy_above_hull_meV_per_atom": 19, "magnetic_order": "antiferromagnetic", "kind_of_order_is_decided_in_this_method": false}, "notes_on_the_results": {"notes": ["Within 1.5 eV of the Fermi level the density of states, per eV and atom and averaged over about 0.1 eV, is highest (1.20) at +1.30 eV. Within 1.5 eV of the Fermi level it is lowest (0.37) at −0.10 eV.", "The remaining notes are on the crystal's structure and ground state.", "The magnetic order is undecided, since the lowest states are too close to rank with confidence."]}, "run_times": {"this_property": ["Our DFT code, r²SCAN single point with density of states (12 atoms, 288 k-points, 1,470-point k-mesh for the density of states, spin-polarised): 64 s on 16 vCPUs (AMD EPYC)."]}}